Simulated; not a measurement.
{"material": "amorphous Nb₀.₉Zr₀.₁O₂.₄₅ on monolayer WSe₂", "family": "amorphous insulators on monolayer channels", "design": {"channel": "WSe2", "host": "Nb", "guest": "Zr", "share": 0.1, "nitrogen": 0}, "what": "one periodic stack of amorphous Nb₀.₉Zr₀.₁O₂.₄₅ and monolayer WSe₂, with two interfaces", "formula": "Nb30W12Zr3H8O85Se24", "method": "A stack is periodic, with one perfect trigonal prismatic sheet of 12 formula units between the two faces of a film of the insulator. The film was melted and quenched alone by the learned potential PET-MAD, with every mass set to 25 u, and four hydrogens on each face, which extra anions balance (two H₂O in an oxide). Restraints kept it within 21 Å, the anions apart, and each hydrogen on an anion near its face. That potential, with D3's dispersion, laid the sheet on the film and set the stack's height. Then r²SCAN+rVV10 relaxed its atoms for up to about eight steps at Γ, and r²SCAN at one other k-point lined up the sheet and the film's middle by the potentials at their atoms. The insulator's edges are medians over 6 cells of the glass alone, which PET-MAD quenched and r²SCAN relaxed. They are from PBE0 with 1/ε∞ of exact exchange, in one snapshot of PET-MAD's zero-point and 300 K vibrations. The sheet is cut from the 2H crystal, as r²SCAN+rVV10 relaxes that. Its edges are the free sheet's in HSE06, each moved as spin–orbit coupling moves r²SCAN's. The code is our DFT code, but for the crystal, the spin–orbit shifts and the glass's ε∞, which are VASP's.", "check_against_measurements": {"summary": "This method failed its check, against 20 barriers for holes by photoemission on MoS₂ and WS₂ of one or more layers. A change of insulator was 1.31 eV off (root mean square), where 0.5 was allowed and predicting no change gives 1.28. The values were 1.0 eV off, and the worst, one each of TiO₂ and ZnO, 2.5 eV. Three changes of channel on silica were 0.95 eV off, against 0.57. Six conduction edges by internal photoemission were from 0.4 eV too low to 1.4 eV too high. These figures are from before hydrogen was tethered to the anions in the melt. The channel's gap, which the barrier for electrons subtracts, is unchecked, as are the density, the permittivity and the bonds.", "properties": {}}, "caveats": ["The barriers rest on the dipoles of the film's faces, which the potential and the assumed amount of hydrogen set, and the standard errors leave that out. The potential feels no long-range field, and nothing keeps a film unpolarised. So a stack's barriers are for the film's middle, between faces whose own can differ by 2 eV. An insulator that is grown on a sheet may meet it quite differently, and its screening of the sheet's gap isn't included.", "A stack has a gap if r²SCAN gives it over 0.3 eV at its one k-point. The others are averaged in, and the mean is unsound if they are the majority.", "By our own rule, a cell is partly crystallised if its cations' strongest Bragg peak is over half a perfect crystal's. Glassy ones have 0.15 to 0.4 of it, and some lie between.", "The hybrid's gaps of these glasses can miss those of real films by about 2 eV either way. Silica's is 9.9 eV against a measured 8.9 (Afanas'ev and Stesmans, 2000).", "The quick quench leaves defects in some films, such as molecules of water, or silicon with under four anions."], "this_stack": {"electron_barrier_ev": 0.01, "hole_barrier_ev": 3.606, "r2scan_gap_at_one_k_point_ev": 1.375}, "mean_of_all_stacks": {"electron_barrier_ev": -0.412, "hole_barrier_ev": 4.029, "percent_with_a_gap": 100.0}, "partly_crystallised": false, "strongest_bragg_peak_of_the_cations": 0.34, "closest_pair_across_without_hydrogen": {"atoms": "Se–O", "angstrom": 3.21}, "hydrogens_on_no_anion": 0, "oxygens_with_two_or_more_hydrogens": 2, "quench_ps": 14.4, "structure_from_learned_potential": {"lattice_angstrom": [[11.424, 0.0, 0.0], [-5.712, 9.894, 0.0], [0.0, 0.0, 27.141]], "sites_fractional": [["W", 0.1785, 0.6734, 0.0665], ["Se", 0.8449, 0.3394, 0.0066], ["Se", 0.8457, 0.3396, 0.1285], ["W", 0.3447, 0.0061, 0.0674], ["Se", 0.0111, 0.6731, 0.006], ["Se", 0.0127, 0.6732, 0.1284], ["W", 0.1781, 0.1722, 0.067], ["Se", 0.845, 0.8388, 0.0055], ["Se", 0.8447, 0.8394, 0.1285], ["W", 0.3465, 0.5056, 0.0668], ["Se", 0.0118, 0.1719, 0.0053], ["Se", 0.0111, 0.1721, 0.1282], ["W", 0.5119, 0.8395, 0.067], ["Se", 0.179, 0.5059, 0.0058], ["Se", 0.1782, 0.5047, 0.1266], ["W", 0.5114, 0.3396, 0.0678], ["Se", 0.1781, 0.0052, 0.0057], ["Se", 0.1779, 0.0058, 0.1285], ["W", 0.6784, 0.6728, 0.0672], ["Se", 0.3456, 0.3386, 0.0058], ["Se", 0.3444, 0.339, 0.1287], ["W", 0.845, 0.0055, 0.0669], ["Se", 0.5124, 0.6732, 0.0057], ["Se", 0.5114, 0.6729, 0.1284], ["W", 0.6782, 0.1724, 0.0677], ["Se", 0.3454, 0.8401, 0.0057], ["Se", 0.3449, 0.8391, 0.128], ["W", 0.8452, 0.5068, 0.0675], ["Se", 0.5118, 0.1736, 0.007], ["Se", 0.5115, 0.1723, 0.129], ["W", 0.0112, 0.8394, 0.0672], ["Se", 0.6784, 0.5058, 0.0062], ["Se", 0.6786, 0.5067, 0.1288], ["W", 0.0112, 0.3378, 0.0667], ["Se", 0.6783, 0.0066, 0.006], ["Se", 0.6784, 0.0054, 0.1283], ["O", 0.216, 0.6504, 0.2299], ["O", 0.4792, 0.6829, 0.4055], ["O", 0.9582, 0.1683, 0.6262], ["O", 0.0613, 0.5247, 0.3206], ["O", 0.9398, 0.4215, 0.4212], ["Nb", 0.9349, 0.8896, 0.7179], ["Nb", 0.5372, 0.0167, 0.839], ["O", 0.0526, 0.8043, 0.8821], ["Nb", 0.1521, 0.1539, 0.5038], ["Nb", 0.6677, 0.8121, 0.8094], ["O", 0.8494, 0.8179, 0.4053], ["O", 0.6675, 0.0121, 0.6469], ["O", 0.9334, 0.3511, 0.8109], ["O", 0.4537, 0.4196, 0.7319], ["Zr", 0.3515, 0.5136, 0.4447], ["O", 0.6397, 0.9309, 0.8533], ["O", 0.0796, 0.6521, 0.6429], ["Nb", 0.3877, 0.272, 0.6869], ["O", 0.0579, 0.9386, 0.7887], ["O", 0.2808, 0.6952, 0.3575], ["O", 0.5441, 0.9046, 0.5044], ["O", 0.4891, 0.9608, 0.3539], ["O", 0.0357, 0.538, 0.9076], ["O", 0.8797, 0.5684, 0.8327], ["O", 0.5585, 0.7727, 0.5875], ["O", 0.5729, 0.6165, 0.7882], ["Nb", 0.8465, 0.0697, 0.6754], ["O", 0.9105, 0.5968, 0.3907], ["O", 0.9091, 0.4829, 0.5164], ["Nb", 0.0877, 0.5893, 0.386], ["O", 0.1037, 0.9685, 0.446], ["Nb", 0.8937, 0.8629, 0.4749], ["O", 0.5778, 0.3279, 0.5588], ["Zr", 0.3888, 0.5971, 0.7508], ["O", 0.0656, 0.8528, 0.6968], ["O", 0.5241, 0.1955, 0.4607], ["O", 0.3038, 0.1282, 0.7349], ["O", 0.7027, 0.5878, 0.3443], ["O", 0.1507, 0.7157, 0.4431], ["Nb", 0.2349, 0.9528, 0.7635], ["O", 0.1027, 0.7961, 0.3584], ["O", 0.1563, 0.2588, 0.5537], ["O", 0.4401, 0.4197, 0.3973], ["Nb", 0.5518, 0.4153, 0.3517], ["O", 0.5191, 0.9724, 0.2319], ["O", 0.3665, 0.9323, 0.4479], ["Nb", 0.961, 0.7699, 0.8279], ["O", 0.69, 0.9009, 0.3497], ["O", 0.8251, 0.7047, 0.7556], ["O", 0.7037, 0.5272, 0.6843], ["O", 0.6559, 0.5978, 0.5918], ["O", 0.6723, 0.4478, 0.4603], ["Nb", 0.5777, 0.9425, 0.5841], ["O", 0.3324, 0.6306, 0.493], ["O", 0.9966, 0.514, 0.7314], ["O", 0.0016, 0.073, 0.7166], ["O", 0.6544, 0.1726, 0.8119], ["O", 0.9416, 0.9145, 0.3228], ["O", 0.8931, 0.7005, 0.4864], ["O", 0.4477, 0.7169, 0.2925], ["O", 0.737, 0.0838, 0.5503], ["Nb", 0.4878, 0.7961, 0.354], ["O", 0.8765, 0.2106, 0.7215], ["Nb", 0.5159, 0.1036, 0.4025], ["O", 0.5895, 0.2696, 0.3644], ["O", 0.9169, 0.675, 0.2795], ["O", 0.1585, 0.2738, 0.4516], ["O", 0.8302, 0.486, 0.6055], ["Nb", 0.9994, 0.2826, 0.4263], ["Nb", 0.0167, 0.5564, 0.5806], ["O", 0.8035, 0.7906, 0.8451], ["Nb", 0.6601, 0.5357, 0.7483], ["O", 0.5276, 0.0763, 0.9022], ["O", 0.6579, 0.0704, 0.4288], ["O", 0.2505, 0.4414, 0.2874], ["Nb", 0.7968, 0.3842, 0.8259], ["O", 0.8217, 0.8827, 0.6666], ["O", 0.5063, 0.6508, 0.6864], ["Nb", 0.149, 0.333, 0.6204], ["O", 0.1669, 0.4712, 0.4103], ["Nb", 0.7284, 0.0241, 0.4849], ["O", 0.2967, 0.8871, 0.7146], ["Nb", 0.856, 0.5288, 0.4605], ["Nb", 0.9015, 0.7228, 0.3374], ["Nb", 0.5021, 0.3223, 0.4997], ["O", 0.4518, 0.3812, 0.2942], ["Zr", 0.3244, 0.7938, 0.5057], ["Nb", 0.0318, 0.3772, 0.7446], ["Nb", 0.2408, 0.588, 0.2912], ["O", 0.2683, 0.6511, 0.7127], ["O", 0.4655, 0.4227, 0.6341], ["O", 0.3322, 0.0638, 0.3813], ["O", 0.0046, 0.9899, 0.5259], ["O", 0.4046, 0.907, 0.5749], ["O", 0.055, 0.4222, 0.5862], ["O", 0.1178, 0.3843, 0.6822], ["O", 0.762, 0.9125, 0.7587], ["O", 0.6736, 0.3985, 0.7794], ["O", 0.2312, 0.2369, 0.6493], ["O", 0.9455, 0.178, 0.3668], ["O", 0.7379, 0.3353, 0.8935], ["O", 0.1489, 0.7024, 0.5452], ["O", 0.472, 0.7629, 0.7912], ["O", 0.7374, 0.8535, 0.497], ["O", 0.8954, 0.0353, 0.441], ["O", 0.433, 0.4398, 0.4955], ["Nb", 0.4953, 0.6021, 0.6216], ["O", 0.3105, 0.5095, 0.6063], ["Nb", 0.1385, 0.7004, 0.708], ["O", 0.5316, 0.2632, 0.6606], ["O", 0.3179, 0.1652, 0.51], ["Nb", 0.6537, 0.4452, 0.6183], ["O", 0.2036, 0.4419, 0.7752], ["O", 0.1056, 0.7514, 0.7773], ["O", 0.8905, 0.2249, 0.4801], ["O", 0.3638, 0.9756, 0.8131], ["Nb", 0.2034, 0.906, 0.4127], ["Nb", 0.8655, 0.9779, 0.3688], ["H", 0.4896, 0.8791, 0.2393], ["H", 0.3736, 0.3952, 0.2889], ["H", 0.1975, 0.6054, 0.1983], ["H", 0.5199, 0.011, 0.2635], ["H", 0.0765, 0.5139, 0.8814], ["H", 0.0484, 0.6258, 0.8983], ["H", 0.595, 0.1701, 0.9102], ["H", 0.8082, 0.3937, 0.9165]]}, "structure_after_r2scan": {"lattice_angstrom": [[11.424, 0.0, 0.0], [-5.712, 9.894, 0.0], [0.0, 0.0, 27.141]], "sites_fractional": [["W", 0.1738, 0.6685, 0.0664], ["Se", 0.8399, 0.3341, 0.0065], ["Se", 0.8405, 0.3342, 0.1285], ["W", 0.3401, 0.0009, 0.0667], ["Se", 0.0066, 0.6681, 0.0053], ["Se", 0.0077, 0.6682, 0.1286], ["W", 0.1737, 0.1676, 0.0667], ["Se", 0.8405, 0.834, 0.005], ["Se", 0.8403, 0.8345, 0.1283], ["W", 0.3417, 0.5011, 0.0665], ["Se", 0.007, 0.1671, 0.0049], ["Se", 0.0066, 0.1667, 0.1282], ["W", 0.507, 0.8345, 0.0665], ["Se", 0.1739, 0.5006, 0.0052], ["Se", 0.1739, 0.5001, 0.1269], ["W", 0.5071, 0.3348, 0.0672], ["Se", 0.1734, 0.0007, 0.0051], ["Se", 0.1737, 0.0011, 0.1283], ["W", 0.6739, 0.668, 0.0668], ["Se", 0.3409, 0.3341, 0.0052], ["Se", 0.3401, 0.3343, 0.1285], ["W", 0.8402, 0.0006, 0.0665], ["Se", 0.5076, 0.668, 0.005], ["Se", 0.5073, 0.6682, 0.1283], ["W", 0.673, 0.1669, 0.0673], ["Se", 0.3403, 0.8347, 0.0048], ["Se", 0.3409, 0.8349, 0.128], ["W", 0.8406, 0.5019, 0.0673], ["Se", 0.507, 0.1686, 0.006], ["Se", 0.5065, 0.1673, 0.1288], ["W", 0.007, 0.8343, 0.0668], ["Se", 0.6738, 0.501, 0.0055], ["Se", 0.6738, 0.5017, 0.1287], ["W", 0.0066, 0.333, 0.0667], ["Se", 0.6737, 0.0013, 0.0051], ["Se", 0.6737, 0.0002, 0.1283], ["O", 0.2216, 0.6535, 0.2304], ["O", 0.4834, 0.6845, 0.4047], ["O", 0.9635, 0.1745, 0.6251], ["O", 0.0642, 0.5262, 0.3209], ["O", 0.941, 0.4217, 0.4209], ["Nb", 0.918, 0.8785, 0.7163], ["Nb", 0.5417, 0.9998, 0.8344], ["O", 0.0678, 0.8066, 0.8776], ["Nb", 0.1575, 0.159, 0.504], ["Nb", 0.6828, 0.8156, 0.8134], ["O", 0.8563, 0.8266, 0.4034], ["O", 0.6701, 0.02, 0.646], ["O", 0.9328, 0.3519, 0.8092], ["O", 0.4605, 0.4102, 0.7348], ["Zr", 0.3536, 0.5161, 0.4439], ["O", 0.663, 0.9356, 0.8562], ["O", 0.0888, 0.6518, 0.6391], ["Nb", 0.3889, 0.27, 0.6862], ["O", 0.0535, 0.9362, 0.7849], ["O", 0.2829, 0.6932, 0.3575], ["O", 0.5484, 0.9097, 0.5041], ["O", 0.4858, 0.959, 0.3577], ["O", 0.0022, 0.5051, 0.9007], ["O", 0.8815, 0.57, 0.8301], ["O", 0.5613, 0.7776, 0.5891], ["O", 0.5645, 0.623, 0.7901], ["Nb", 0.852, 0.0762, 0.6742], ["O", 0.9153, 0.5995, 0.3897], ["O", 0.9058, 0.4828, 0.5149], ["Nb", 0.0912, 0.5898, 0.3855], ["O", 0.1066, 0.9729, 0.4454], ["Nb", 0.8989, 0.8672, 0.4727], ["O", 0.5811, 0.3446, 0.561], ["Zr", 0.3899, 0.6265, 0.7546], ["O", 0.0288, 0.8207, 0.6909], ["O", 0.5309, 0.1983, 0.4635], ["O", 0.2971, 0.1346, 0.7361], ["O", 0.7066, 0.5899, 0.3447], ["O", 0.1582, 0.7219, 0.4411], ["Nb", 0.2364, 0.961, 0.7644], ["O", 0.1063, 0.8015, 0.3574], ["O", 0.1622, 0.2637, 0.5536], ["O", 0.4412, 0.4228, 0.3959], ["Nb", 0.5552, 0.418, 0.3516], ["O", 0.5373, 0.9794, 0.2407], ["O", 0.3696, 0.9401, 0.4485], ["Nb", 0.9668, 0.7689, 0.8263], ["O", 0.6924, 0.9058, 0.3497], ["O", 0.8107, 0.7025, 0.7581], ["O", 0.7063, 0.5082, 0.6927], ["O", 0.6692, 0.6107, 0.6013], ["O", 0.6715, 0.4526, 0.4585], ["Nb", 0.5809, 0.9478, 0.5841], ["O", 0.3354, 0.6353, 0.4916], ["O", 0.9968, 0.5196, 0.7277], ["O", 0.9996, 0.0662, 0.7117], ["O", 0.6612, 0.1653, 0.8146], ["O", 0.9404, 0.9147, 0.3201], ["O", 0.8974, 0.7044, 0.4834], ["O", 0.4493, 0.7136, 0.2929], ["O", 0.7432, 0.0849, 0.5504], ["Nb", 0.4903, 0.797, 0.3536], ["O", 0.8846, 0.2176, 0.7198], ["Nb", 0.5185, 0.1069, 0.404], ["O", 0.5919, 0.2732, 0.3664], ["O", 0.9202, 0.6717, 0.2793], ["O", 0.1622, 0.2753, 0.4508], ["O", 0.8345, 0.492, 0.6059], ["Nb", 0.001, 0.2817, 0.4261], ["Nb", 0.0192, 0.5578, 0.5777], ["O", 0.8117, 0.7882, 0.8482], ["Nb", 0.6503, 0.525, 0.7551], ["O", 0.5125, 0.0431, 0.8978], ["O", 0.6652, 0.0784, 0.429], ["O", 0.2515, 0.4388, 0.2867], ["Nb", 0.8017, 0.3844, 0.8333], ["O", 0.8042, 0.8789, 0.6669], ["O", 0.5053, 0.6565, 0.6915], ["Nb", 0.1553, 0.3421, 0.6207], ["O", 0.1674, 0.4702, 0.4106], ["Nb", 0.7335, 0.0278, 0.4846], ["O", 0.2805, 0.9029, 0.7082], ["Nb", 0.855, 0.5288, 0.4585], ["Nb", 0.9046, 0.7257, 0.3358], ["Nb", 0.5059, 0.3258, 0.501], ["O", 0.4572, 0.3818, 0.2937], ["Zr", 0.3292, 0.7997, 0.505], ["Nb", 0.0334, 0.3876, 0.7447], ["Nb", 0.2449, 0.587, 0.2906], ["O", 0.2763, 0.6786, 0.7133], ["O", 0.476, 0.4336, 0.6405], ["O", 0.3355, 0.0695, 0.3817], ["O", 0.0051, 0.9962, 0.5242], ["O", 0.407, 0.9109, 0.5741], ["O", 0.0652, 0.4286, 0.5829], ["O", 0.1245, 0.3913, 0.6823], ["O", 0.7711, 0.9164, 0.7616], ["O", 0.666, 0.3954, 0.7909], ["O", 0.2377, 0.243, 0.6471], ["O", 0.9515, 0.1828, 0.3648], ["O", 0.7282, 0.3263, 0.8974], ["O", 0.1485, 0.7041, 0.5422], ["O", 0.4818, 0.7952, 0.795], ["O", 0.7404, 0.8568, 0.4938], ["O", 0.8992, 0.0429, 0.4387], ["O", 0.4328, 0.439, 0.4944], ["Nb", 0.5052, 0.6129, 0.6265], ["O", 0.3218, 0.5137, 0.6084], ["Nb", 0.1335, 0.7103, 0.7044], ["O", 0.5287, 0.2565, 0.6589], ["O", 0.3218, 0.1667, 0.5109], ["Nb", 0.661, 0.4504, 0.6243], ["O", 0.2079, 0.4653, 0.7751], ["O", 0.1087, 0.7561, 0.775], ["O", 0.8982, 0.229, 0.4816], ["O", 0.3712, 0.9805, 0.8079], ["Nb", 0.2059, 0.9102, 0.4116], ["Nb", 0.8696, 0.9845, 0.3659], ["H", 0.4815, 0.8836, 0.2354], ["H", 0.3771, 0.3925, 0.288], ["H", 0.201, 0.6068, 0.1989], ["H", 0.4868, 0.0006, 0.2639], ["H", 0.0728, 0.4952, 0.8855], ["H", 0.0321, 0.6008, 0.8992], ["H", 0.5695, 0.1348, 0.9104], ["H", 0.7931, 0.3586, 0.9245]]}, "definitions": "The barrier for holes is the channel's valence edge less the insulator's, and that for electrons is the insulator's conduction edge less the channel's. By our own rule, the glass's valence edge passes over one filled level for every 20 anions, which in oxides usually puts it 0.2 to 0.7 eV under the highest, and with nitrogen can put it further. Its conduction edge passes over up to as many empty levels that are spread over fewer than ten atoms.", "run_times": ["r²SCAN and HSE06 on the channel in our DFT code, 2 runs (3 to 12 atoms): 24 to 45 s each on 16 vCPUs (AMD EPYC, Intel Xeon).", "melt, quench and vibrations of the glass with PET-MAD, 6 runs (100 atoms): 1,898 to 2,114 s each on 4 vCPUs (AMD EPYC).", "r²SCAN relaxation of the glass in our DFT code, 6 runs (100 atoms): 199 to 458 s each on 16 vCPUs (AMD EPYC).", "levels of the glass in our DFT code, once with HSE06 and twice with dielectric-dependent PBE0, 6 runs (100 atoms): 321 to 491 s each on 16 vCPUs (AMD EPYC, Intel Xeon).", "melt and quench of the film with PET-MAD, 16 runs (126 atoms): 1,323 to 2,198 s each on 4 vCPUs (AMD EPYC, Intel Xeon).", "relaxation of the sheet on the film with PET-MAD and D3, 16 runs (162 atoms): 362 to 617 s each on 4 vCPUs (AMD EPYC).", "r²SCAN+rVV10 relaxation of the stack in our DFT code, 16 runs (162 atoms): 83 to 494 s each on 16 vCPUs (AMD EPYC, Intel Xeon)."]}